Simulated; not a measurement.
{"formula": "BaAgSb", "space_group": "P6_3/mmc", "property": "point defect", "of": {"defect": "Sr on Ag's site"}, "method": {"name": "r²SCAN+rVV10 supercell at one k-point, searched from several starting structures in PBEsol, corrected for its size, and set against HSE06's band edges", "program": "VASP 6.6.1, with our DFT code for the band edges and the permittivity, and pydefect 0.10.1 for the correction", "known_error": "Twenty donors' levels were 0.15 eV from measured ones on average, but the seven deeper than 0.1 eV were 0.4 off and the worst 1.4; formation energies were 0.5 eV off for Schottky and Frenkel pairs, nearly all in halides, and a like calculation of neutral oxygen vacancies was 0.8 eV off."}, "notes": ["Charges from +1 to −3 were calculated, in a supercell of 48 atoms whose images lie 9.7 Å apart. There, at one mean-value k-point, away from Γ, VASP relaxed 22 defect structures with PBEsol, and then, with r²SCAN+rVV10, the best at each charge that the defect held. A relaxation stops, often at its first step in the second functional, once it is predicted to gain under 4 meV more in the first or 8 meV in the second, and that gain is counted. One that runs out of steps may have up to 50 meV left. The size correction (after Kumagai and Oba) uses a static permittivity of 19 to 20 by axis.", "The remaining notes are on the crystal's structure and ground state.", "With spin–orbit coupling a gap in r²SCAN+rVV10 is usually too narrow, so it needn't be nearer the real one than the gap without."], "caution": "Some of these results are doubtful; see the notes after them.", "structure": {"cell": {"a": 4.843, "c": 9.202}, "sites": [["Ba", "2a", 0, 0, 0], ["Ag", "2c", "1/3", "2/3", 0.25], ["Sb", "2d", "1/3", "2/3", 0.75]], "relaxed_in": "r²SCAN+rVV10", "starting_structure": "a calculated one from the Materials Project"}, "values": {"host_band_gap_eV": 0.51, "stable_charges": [1, 0], "transition_levels": [{"charges": "+1/0", "above_valence_band_eV": 0.46, "below_conduction_band_eV": 0.05}], "formation_energy_with_fermi_level_at_valence_band_top_eV": {"+1": 1.24, "0": 1.7, "-1": 2.3, "-2": 3.12, "-3": 4.09}, "formation_energy_with_fermi_level_in_mid_gap_eV": 1.49, "growth_for_these_energies": {"favours_the_defect": "most", "chemical_potentials_from_elements_at_0_K_eV": {"Sr": -0.9, "Ag": -0.01}, "in_equilibrium_with": ["solid SrAg₅ from the Materials Project", "solid Ba₃Sb₂ from our own calculations", "solid Sr₃Sb₂ (structure by analogy)"]}, "unpaired_electrons": {"+1": 0, "0": 1}}, "ground_state": {"method": "r²SCAN+rVV10", "program": "our DFT code", "energy_above_hull_meV_per_atom": 0, "magnetic_order": "none"}, "notes_on_the_results": {"notes": ["Aligned by the mean electrostatic potential, HSE06's valence-band top lies 0.17 eV below r²SCAN+rVV10's, and its conduction-band bottom 0.16 eV above r²SCAN+rVV10's, whose gap is 0.18 eV with the supercell's settings. These values leave out spin–orbit coupling, which narrows the ground state's gap by 0.16 eV. Unless it is said below, a deep level stays put while those edges move, so its depth changes by that edge's shift.", "No negative state was found to be stable in the gap (though the crossing (0/−1) lies only 0.10 eV inside the conduction band).", "At a charge of +1, it has 4 Sb at 3.03 to 3.44 Å and 3 Ba at 3.42 to 3.47 Å, where Ag had 3 Sb at 2.80 Å and 2 Ba at 3.62 Å, and lies 0.9 Å off the site. At a charge of 0, with one unpaired electron and 61% of the atoms' spin on four Ba, one Sr and one Ag, it has 4 Sb at 3.06 to 3.41 Å and 3 Ba at 3.35 to 3.38 Å, where Ag had 3 Sb at 2.80 Å, and lies 1.0 Å off the site.", "At a charge of −2 and −3, where it isn't stable, the last carriers may be the band's own, which only so small a cell holds near the defect. Only the nearest neighbours are listed, so longer bonds may be left out.", "The remaining notes are on the crystal's structure and ground state.", "In r²SCAN+rVV10, a gap as narrow as this crystal's is often half the real one, or less."]}, "run_times": {"this_property": ["Our DFT code, r²SCAN single point, 2 runs (6 atoms): 6 s (75 k-points) and 8 s (256 k-points) on 4 vCPUs (AMD EPYC).", "Our DFT code, r²SCAN single point with band energies, 4 runs (6 atoms): from 5 s (144 k-points, bands at 4 k-points) to 11 s (196 k-points, bands at 84 k-points) on 4 vCPUs (AMD EPYC), summing to 30 s.", "Our DFT code, HSE06 single point (6 atoms, 108 k-points): 20 s on 16 vCPUs (AMD EPYC).", "Our DFT code, r²SCAN DFPT Γ-point phonons, permittivity and Born charges with their ground state (6 atoms, 196 k-points, 726-point k-mesh for the density and further k-points of its own for the field's response): 65 s on 16 vCPUs (AMD EPYC).", "pydefect, finite-size charge corrections, 31 runs: 2 to 3 s each on 4 vCPUs (Intel Xeon), summing to 71 s.", "Its runs, timed or not, include those on the perfect crystal, and any on an element, but not those behind its hull of competing phases."]}}